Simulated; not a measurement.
{"formula": "CaIn2As2", "space_group": "R-3m", "property": "phonon spectrum", "method": {"name": "harmonic phonons by finite displacements in r²SCAN+rVV10", "program": "The DFT code for the forces and phonopy 4.13 for the interpolation, with our own scripts for the force constants and sums", "known_error": "In our tests of r²SCAN on insulators without moments, the highest optical frequency at Γ, without any longitudinal shift, was typically 1.3% from the measured one (91 crystals) and the entropy at 298 K 1.2% (62), with nine in ten within about 6 and 4%, but one soft polar mode was 30% too low."}, "notes": ["The force constants are from frozen waves at 4 distinct wavevectors, on a superlattice that is at least 8 Å across.", "The band gap in r²SCAN+rVV10 is too small for Born charges, so the LO–TO splitting is left out near Γ, and the top of each band of modes may be too low. So may the highest frequency, and any gap between the bands may be too wide or not be real.", "On a superlattice under 10 Å across the displacements may be off by 5% or more, since it has few of the long waves on which they rest.", "The sums over the modes are given whether or not the crystal survives to each temperature, and leave out anharmonicity and thermal expansion.", "An instability between the calculated wavevectors could be missed, as could a weak one to a uniform strain.", "The Debye temperature is that of a Debye spectrum with the same mean frequency, and can lie far from the usual one, which rests on the sound waves.", "The dispersion's lines are in the reciprocal axes of the conventional cell, and run from Γ up to the wave that doubles the primitive cell. A point with * is interpolated, which is least sure for the lowest branches, and can make a real mode imaginary. On a superlattice under 10 Å across, a low mode with * can be off by half or more, as one was in our test of HfVGe. Without the LO–TO splitting, its longitudinal modes may be too low at ζ = 0, and any interpolated point is less sure.", "Wavevectors q are in the reciprocal axes of the conventional cell."], "caution": "Some of these results are doubtful; see the notes after them.", "values": {"has_imaginary_modes": false, "highest_frequency_cm-1": 231, "optical_frequencies_at_gamma_cm-1": [58, 58, 132, 132, 133, 159, 178, 178, 187, 187, 196, 216], "frequencies_at_zone_boundary_cm-1": {"q = (0, 0, 3/2)": [34, 34, 49, 49, 68, 96, 130, 130, 180, 180, 186, 186, 189, 213, 231], "q = (0, 1/2, 1)": [47, 52, 68, 70, 113, 132, 137, 149, 169, 173, 179, 194, 194, 207, 222], "q = (1/2, 0, 1/2)": [62, 62, 67, 78, 84, 118, 135, 155, 169, 180, 182, 193, 199, 209, 226]}, "dispersion_cm-1": {"(ζ, 0, 0)": {"ζ = 0": [0, 0, 0, 58, 58, 132, 132, 133, 159, 178, 178, 187, 187, 196, 216], "ζ = 3/8*": [59, 62, 63, 73, 88, 128, 132, 146, 163, 182, 184, 192, 193, 209, 221], "ζ = 3/4*": [44, 46, 62, 63, 92, 126, 130, 152, 168, 175, 176, 193, 201, 203, 219], "ζ = 9/8*": [40, 43, 53, 61, 66, 106, 128, 140, 175, 180, 180, 189, 190, 214, 218], "ζ = 3/2": [47, 52, 68, 70, 113, 132, 137, 149, 169, 173, 179, 194, 194, 207, 222]}, "(ζ, ζ, 0)": {"ζ = 0": [0, 0, 0, 58, 58, 132, 132, 133, 159, 178, 178, 187, 187, 196, 216], "ζ = 1/6*": [44, 61, 69, 75, 87, 119, 130, 156, 159, 162, 185, 196, 197, 202, 215], "ζ = 1/4*": [59, 65, 65, 87, 97, 128, 135, 148, 162, 169, 180, 202, 203, 206, 218], "ζ = 1/3*": [59, 69, 71, 95, 98, 122, 139, 160, 163, 166, 181, 195, 202, 207, 222], "ζ = 1/2": [47, 52, 68, 70, 113, 132, 137, 149, 169, 173, 179, 194, 194, 207, 222]}, "(0, 0, ζ)": {"ζ = 0": [0, 0, 0, 58, 58, 132, 132, 133, 159, 178, 178, 187, 187, 196, 216], "ζ = 3/8*": [11, 11, 23, 57, 57, 127, 131, 131, 164, 178, 178, 187, 187, 201, 216], "ζ = 3/4*": [22, 22, 43, 55, 55, 114, 131, 131, 175, 179, 179, 187, 187, 210, 220], "ζ = 9/8*": [30, 30, 52, 52, 60, 102, 130, 130, 180, 180, 185, 186, 186, 213, 227], "ζ = 3/2": [34, 34, 49, 49, 68, 96, 130, 130, 180, 180, 186, 186, 189, 213, 231]}}, "density_of_states": {"bin_width_cm-1": 20, "percent_of_modes": [0, 1, 10, 15, 7, 2, 11, 7, 15, 17, 11, 4]}, "mean_frequency_cm-1": 139, "mean_frequency_by_element_cm-1": {"Ca": 159, "In": 115, "As": 153}, "debye_temperature_of_the_mean_frequency_K": 266, "widest_gap_cm-1": 0, "zero_point_energy_meV_per_atom": 25.8, "vibrational_free_energy_meV_per_atom": {"50 K": 25, "100 K": 20, "200 K": -3, "298 K": -38, "600 K": -187, "1000 K": -444}, "vibrational_entropy_J_per_K_mol_atoms": {"50 K": 5.2, "100 K": 14.6, "200 K": 28.9, "298 K": 38.2, "600 K": 55.3, "1000 K": 67.9}, "isochoric_heat_capacity_J_per_K_mol_atoms": {"50 K": 9.2, "100 K": 17.8, "200 K": 22.7, "298 K": 23.9, "600 K": 24.7, "1000 K": 24.8}, "isochoric_specific_heat_at_298_K_J_per_g_K": 0.285, "mean_on_site_force_constant_N_per_m": {"Ca": 64, "In": 112, "As": 116}, "rms_displacement_along_one_axis_at_298_K_Å": {"Ca": 0.107, "In": 0.105, "As": 0.098}, "rms_displacement_along_one_axis_at_0_K_Å": {"Ca": 0.054, "In": 0.041, "As": 0.043}, "rms_displacement_by_axis_at_298_K_Å": {"Ca": {"c": 0.113, "perpendicular to c": 0.104}, "In": {"c": 0.103, "perpendicular to c": 0.105}, "As": {"c": 0.108, "perpendicular to c": 0.092}}}, "structure": {"cell": {"a": 4.161, "c": 26.511}, "sites": [["Ca", "3a", 0, 0, 0], ["In", "6c", 0, 0, 0.4476], ["As", "6c", 0, 0, 0.265]], "relaxed_in": "r²SCAN+rVV10", "starting_structure": "a calculated one from the Alexandria database"}, "ground_state": {"method": "r²SCAN+rVV10", "program": "dft", "energy_above_hull_meV_per_atom": 0, "magnetic_order": "none"}, "notes_on_the_results": {"notes": ["With so small a gap the electrons are smeared by 0.15 eV, as a metal's are, which can put some of them across it.", "The zone's boundary is listed only where a wave doubles the cell. The softest mode there has 57% of its kinetic energy on In, 33% on As and 10% on Ca, and moves the atoms mostly perpendicular to c.", "The spectrum has no gap wider than 6 cm⁻¹.", "The remaining notes are on the crystal's structure and ground state.", "In r²SCAN+rVV10, a gap as narrow as this crystal's is often half the real one, or less."]}, "run_times": {"this_property": ["r²SCAN+rVV10 single point (5 atoms, 784 k-points): 18 s on 4 vCPUs (AMD EPYC).", "r²SCAN+rVV10 single point, 22 runs: from 13 s (5 atoms, 784 k-points) to 41 s (10 atoms, 392 k-points) on 16 vCPUs (AMD EPYC), summing to 9.5 min.", "phonopy, phonon spectrum and thermal properties from given force constants (5 atoms): 2 s on 4 vCPUs (AMD EPYC).", "phonopy, phonon density of states from given force constants (5 atoms): 1 s on 4 vCPUs (AMD EPYC).", "phonopy, phonon dispersion from given force constants (5 atoms): 2 s on 4 vCPUs (AMD EPYC).", "Together these used 2.6 vCPU-hours."]}}